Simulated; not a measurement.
{"what": "The least recoil energy that knocks AlBr off a surface, as in sputtering and in the ion step of plasma atomic layer etching", "surface": "bare Al(111), then modified (added Br: 4 in the cell, or 4.8 per nm²)", "kick": "It's given to the group AlBr, led by its Al, with ligands that it shared with its neighbours, along the outward normal. All its atoms get the same velocity, whereas a real collision usually hits one. Of a recoil of the Al alone, only 25% would be the motion of the group as a whole, so its threshold could be quite different.", "series": "Other records change the material, its ending, the modifier, its coverage, the kicked atoms or the angle.", "method": "Born–Oppenheimer molecular dynamics in plane-wave PAW DFT, with r²SCAN in VASP, a cutoff of 400 eV and no dipole correction. It has a shifted 2×2 mesh, Gaussian smearing of 0.2 eV, whose free energy it follows, and the PAW files Al and Br.", "search": "The kicked atoms are given one common velocity, and the rest start still, at 0 K. Velocity Verlet moves them on VASP's forces, with no thermostat and a time step that keeps each move under about 0.1 Å. As bonds stretch, the electrons are solved again from spin-polarised starts, and a lower state is taken. A trial near the threshold then goes back to about where that state became the lower. The energy that it still gains is added to the outward motion of the kicked atoms and their ligands. A trial ends once the leading atom has turned back, or has come clear, with whatever it carries, by 2.5 Å more than the covalent radii's sum and at least 4 Å, or by 0.8 Å less once it's over the whole slab and pulled by under 0.2 eV/Å. One that does neither in 1.6 ps or 700 steps, or that nears the slab's next image, counts as not leaving. One that is clear counts as leaving if it has energy to spare. That is its kinetic energy along the normal, less the binding that remains and the numerical drift of the total energy, of which a hot molecule, or one with atoms that weren't kicked, is charged only its rise's share. The binding comes from the slab and the fragment calculated apart, each neutral and as it stands. Kicks are tried until one that takes it off and one that doesn't lie within 6%. That assumes that a stronger kick never does less, which can fail where the atom runs into others or can take them with it. Where that seemed likely, a weaker kick was tried too.", "limits": "This is one site and one direction, and counts only the first flight. What leaves is taken to be neutral, and the electrons stay in their lowest state that was found. Their total spin is free to change, which a real flight may be too quick for, and would then cost more. There are no vibrations, which would spread the threshold, and no spin–orbit coupling, which would lower it for a heavy open-shell atom. It isn't the ion energy at which sputtering begins, since an ion passes on only part of its energy, and that has to be turned outwards.", "check_against_measurements": "Three thresholds in r²SCAN were checked against electron-beam damage. A threshold's largest part is the energy to free an atom, which was checked by 24 elements' cohesive energies, without zero-point or spin–orbit terms. In r²SCAN those are a mean of 0.36 eV (6%) off, and the differences between elements 0.51 eV (25%), of which 94% have the right sign. The three thresholds meet the marks that were set beforehand, but those differences miss theirs, of 20%, so a comparison between elemental solids is rough. Al's own cohesive energy is 3.61 eV, 6.5% over the measured one (Kittel, 2005). Its bonds to other elements weren't checked.", "slab": "Al₆₀Br₄, over 83 Å². The slab was cut from the bulk crystal, with 5 atomic layers. The lowest 2 are held at the bulk's places. The modified layer is the lowest, in r²SCAN+rVV10 in our DFT code, of those that learned potentials proposed after 8,009 trial structures. A plasma leaves a layer that is less ordered, and often thicker. Its lattice is r²SCAN+rVV10's, from our DFT code. Its free atoms were relaxed in r²SCAN in VASP, to a largest force of 0.04 eV/Å.", "threshold_in_r²SCAN": {"eV": 3.2, "between_eV": [3.124, 3.276], "found": "as the middle of those two kicks, to within 2.4%", "the_Al_leaves_just_above_it_as": "AlBr", "ratio_to_the_frozen_removal_energy": 1.13}, "the_kicked_atoms": {"about": "In r²SCAN, before the kick. Bonds are judged by distance, up to 1.25 times the covalent radii's sum, but none is counted between a compound's cations, and only one for an H on a non-metal. Bader's charges scatter by about 0.1 e between like atoms.", "kicked_mass_Da": 106.9, "depth_of_the_Al_under_the_highest_atom_Å": 3.38, "bonds_to_the_rest_Å": {"Al–Al": [2.75, 2.75, 2.81, 2.84, 2.86, 2.87, 2.88], "Br–Al": [2.49]}, "bonds_within_the_group_Å": {"Al–Br": [2.54]}, "in_the_way": "Going straight, a kicked Al would pass 2.88 Å from Br 62. They're 4.40 Å apart at rest, and their covalent radii sum to 2.41.", "Bader_charges_e": {"the_kicked_Al": 0.42, "the_whole_group": -0.41, "mean_of_the_atoms_that_hold_it": {"Al": 0.08}}}, "frozen_removal_energy": {"about": "The energy to take the kicked atoms far away with every atom frozen, theirs and the slab's, as single points on the r²SCAN structure. The slab and the free atoms are each neutral, and each the lowest that a few starting spins led to. The other methods start from r²SCAN's electronic states, and only rVV10 has long-range dispersion. Nothing relaxes, so it's more than a desorption energy.", "eV": {"r²SCAN": 2.84, "r²SCAN+rVV10": 3.17, "PBEsol": 2.98, "RPBE": 1.95}, "the_methods": "agree that it costs energy", "spread_eV": 1.22, "spread_%_of_r²SCAN's": 43.1, "moments_in_r²SCAN_μB": {"free AlBr": 0, "the slab that is left": 0.07}}, "trials_in_r²SCAN": [{"kick_eV": 3.124, "outcome": "the Al turned back", "after_fs": 779, "steps_calculated": 202, "highest_rise_of_the_group's_centre_Å": 4.41, "drift_of_the_total_energy_%_of_the_kick": -0.7}, {"kick_eV": 3.276, "outcome": "AlBr leaves", "after_fs": 425, "steps_calculated": 111, "highest_rise_of_the_group's_centre_Å": 4.54, "kinetic_energy_along_the_normal_eV": 0.16, "binding_that_remains_eV": 0.12, "spare_eV": 0.07, "drift_of_the_total_energy_%_of_the_kick": -0.8}, {"kick_eV": 3.357, "outcome": "AlBr leaves", "after_fs": 420, "steps_calculated": 110, "highest_rise_of_the_group's_centre_Å": 4.77, "kinetic_energy_along_the_normal_eV": 0.23, "binding_that_remains_eV": 0.09, "spare_eV": 0.17, "drift_of_the_total_energy_%_of_the_kick": -0.8}, {"kick_eV": 3.607, "outcome": "AlBr leaves", "after_fs": 396, "steps_calculated": 104, "highest_rise_of_the_group's_centre_Å": 5.23, "kinetic_energy_along_the_normal_eV": 0.45, "binding_that_remains_eV": 0.05, "spare_eV": 0.43, "drift_of_the_total_energy_%_of_the_kick": -0.8}, {"kick_eV": 4.275, "outcome": "AlBr leaves", "after_fs": 291, "steps_calculated": 79, "highest_rise_of_the_group's_centre_Å": 5.17, "kinetic_energy_along_the_normal_eV": 0.98, "binding_that_remains_eV": 0.08, "spare_eV": 0.95, "drift_of_the_total_energy_%_of_the_kick": -1.0}], "the_slowest_flight_that_left": {"about": "In r²SCAN, after the kick of 3.276 eV. The rise, the kinetic energy and the pull are along the normal, for the centre of mass of the kicked atoms with any ligands that hung on them, less any that have broken away. Their moment is that within the PAW spheres, which hold only part of it.", "columns": ["fs", "rise_Å", "kinetic_energy_eV", "the_cell's_potential_energy_eV", "pull_back_eV_per_Å", "moment_μB"], "rows": [[23.26, 0.55, 2.83, 0.42, 1.17, 0.0], [46.64, 1.05, 2.26, 0.89, 1.06, 0.0], [73.91, 1.57, 1.74, 1.27, 0.99, 0.0], [101.18, 2.02, 1.29, 1.57, 1.0, 0.0], [140.14, 2.54, 0.78, 1.95, 0.88, 0.0], [186.89, 3.02, 0.43, 2.23, 0.53, 0.0], [249.22, 3.5, 0.27, 2.49, 0.21, 0.0], [331.03, 4.02, 0.18, 2.81, 0.1, 0.0], [416.74, 4.5, 0.16, 2.75, 0.06, 0.0]], "hardest_pull_eV_per_Å": 1.18, "at_a_rise_of_Å": 0.64, "as_AlBr_comes_clear": {"angle_from_the_normal_deg": 19, "kinetic_energy_of_its_sideways_motion_eV": 0.02, "kinetic_energy_of_its_rotation_and_vibration_eV": 0.02, "kinetic_energy_of_the_slab_eV": 0.29, "largest_move_of_an_atom_of_the_slab_Å": 0.3}}, "tests_of_the_method": {"The frozen removal energy in r²SCAN on a shifted 4×4 mesh": {"eV": 2.9, "difference_eV": 0.06, "difference_%": 2.2}}, "structure": {"about": "In Å, with atoms counted from 0.", "cell": [[9.77, 0.0, 0.0], [-4.885, 8.461, 0.0], [0.0, 0.0, 26.7]], "symbols": ["Al", "Al", "Al", "Al", "Al", "Al", "Al", "Al", "Al", "Al", "Al", "Al", "Al", "Al", "Al", "Al", "Al", "Al", "Al", "Al", "Al", "Al", "Al", "Al", "Al", "Al", "Al", "Al", "Al", "Al", "Al", "Al", "Al", "Al", "Al", "Al", "Al", "Al", "Al", "Al", "Al", "Al", "Al", "Al", "Al", "Al", "Al", "Al", "Al", "Al", "Al", "Al", "Al", "Al", "Al", "Al", "Al", "Al", "Al", "Al", "Br", "Br", "Br", "Br"], "positions": [[-1.628, 2.82, 2.0], [-1.628, 5.64, 2.0], [-4.071, 7.051, 2.0], [0.814, 1.41, 2.0], [0.814, 4.23, 2.0], [3.256, 0.0, 2.0], [3.256, 2.82, 2.0], [3.256, 5.64, 2.0], [0.814, 7.051, 2.0], [5.699, 1.41, 2.0], [5.699, 4.23, 2.0], [8.141, 0.0, 2.0], [-0.814, 1.41, 4.303], [-0.814, 4.23, 4.303], [-3.256, 5.64, 4.303], [1.628, 0.0, 4.303], [1.628, 2.82, 4.303], [-0.814, 7.051, 4.303], [4.071, 1.41, 4.303], [4.071, 4.23, 4.303], [1.628, 5.64, 4.303], [6.513, 0.0, 4.303], [6.513, 2.82, 4.303], [4.071, 7.051, 4.303], [-0.031, -0.027, 6.665], [-0.014, 2.808, 6.657], [-2.437, 4.213, 6.678], [-2.434, 7.03, 6.662], [2.438, 1.369, 6.661], [0.0, 5.636, 6.702], [4.876, -0.017, 6.694], [4.887, 2.785, 6.678], [2.418, 4.213, 6.659], [2.431, 7.045, 6.68], [7.321, 1.383, 6.655], [4.869, 5.614, 6.645], [-4.072, 7.034, 9.017], [0.792, 1.399, 9.017], [-1.628, 2.777, 9.02], [-1.636, 5.627, 9.027], [3.299, -0.016, 9.109], [0.808, 4.213, 9.035], [0.824, 7.057, 9.125], [5.694, 1.376, 9.1], [3.25, 2.816, 9.005], [3.238, 5.637, 9.013], [8.11, 0.018, 9.114], [5.688, 4.214, 8.999], [-3.252, 5.659, 11.376], [-0.821, 6.943, 11.44], [1.629, 2.8, 11.354], [1.615, 5.55, 11.374], [4.077, 1.514, 11.396], [4.064, 4.241, 11.374], [1.639, 0.001, 11.304], [-0.794, 1.415, 11.56], [-0.813, 4.192, 11.371], [8.94, -1.306, 13.842], [4.071, 7.016, 11.273], [6.506, 2.902, 11.318], [3.711, 9.535, 14.163], [7.213, -2.47, 14.818], [10.978, -1.855, 14.769], [-0.122, 8.524, 13.296]], "held_atoms": [0, 1, 2, 3, 4, 5, 6, 7, 8, 9, 10, 11, 12, 13, 14, 15, 16, 17, 18, 19, 20, 21, 22, 23], "kicked_atoms": [49, 63], "direction_of_the_kick": [0, 0, 1], "moves_of_over_0.2_Å_by_the_end_of_the_trial_at_3.276_eV": {"Al 38": [0.11, -0.08, 0.16], "Al 49": [-0.47, 2.89, 4.7], "Al 52": [0.03, -0.02, -0.3], "Al 54": [0.2, 0.03, 0.09], "Al 55": [0.17, -0.02, 0.13], "Al 57": [-0.02, -0.03, 0.23], "Al 58": [0.14, 0.01, 0.17], "Br 60": [-0.06, -0.09, 0.28], "Br 62": [0.0, 0.06, 0.19], "Br 63": [-0.94, -0.4, 4.49]}}, "run_times": ["r²SCAN relaxation in VASP (64 atoms): 638 s on 32 vCPUs (AMD EPYC).", "single point in VASP (r²SCAN), 8 runs (62 to 64 atoms): 191 to 861 s each on 32 vCPUs (AMD EPYC, Intel Xeon).", "single points of a free atom or molecule in VASP, in several spin states (r²SCAN), 5 runs (2 atoms): 40 to 59 s each on 16 vCPUs (AMD EPYC, Intel Xeon).", "a leg of a r²SCAN trajectory in VASP, 5 runs (64 atoms): 3,441 to 6,638 s each on 32 vCPUs (AMD EPYC).", "single points in VASP (r²SCAN, r²SCAN+rVV10, PBEsol, RPBE), 2 runs (62 to 64 atoms): 275 to 300 s each on 32 vCPUs (AMD EPYC).", "single points of a free atom or molecule in VASP, in several spin states (r²SCAN, r²SCAN+rVV10, PBEsol, RPBE) (2 atoms): 96 s on 16 vCPUs (Intel Xeon).", "r²SCAN single point in VASP, with Bader's charges by critic2 (64 atoms): 259 s on 32 vCPUs (AMD EPYC)."]}